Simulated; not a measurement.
{"formula": "La2Ni12Si7", "space_group": "P-6", "property": "electric field gradients and quadrupole couplings", "method": {"name": "r²SCAN", "program": "our DFT code", "known_error": "In our tests on 74 crystals, 83 quadrupole couplings of various elements lay typically 10% from the measured ones, and within 25% four times in five, though small ones can be far off."}, "notes": ["The gradients are for atoms at rest. Vzz is the tensor's principal value of largest size. A coupling is the size of eQVzz/h, for the isotope's tabulated quadrupole moment Q (Stone, IAEA, INDC(NDS)-0833, 2021). A site's number counts its element's sites in the structure's order.", "The gradient at Ni1, Ni2, Ni3 and Ni4 is less sure than the known error says. In our repeats of gradients over 0.3 × 10²¹ V/m² that passed our other checks, our DFT code's and VASP's sizes differed by over a quarter at 17 of 48 sites of Ni and 12 of 44 of Ir, against 4% of all others."], "caution": "Some of these results are doubtful; see the notes after them.", "values": {"sites": {"La1": {"Vzz_1e21_V_per_m2": 6.74, "asymmetry": 0.0, "Vzz_axis": "along c", "isotope": "139La", "quadrupole_coupling_size_MHz": 33.6, "highest_NQR_line_MHz": 7.19}, "La2": {"Vzz_1e21_V_per_m2": -6.69, "asymmetry": 0.0, "Vzz_axis": "along c", "isotope": "139La", "quadrupole_coupling_size_MHz": 33.3, "highest_NQR_line_MHz": 7.14}, "Ni1": {"Vzz_1e21_V_per_m2": -1.89, "asymmetry": 0.55, "isotope": "61Ni", "quadrupole_coupling_size_MHz": 7.41, "highest_NQR_line_MHz": 3.89}, "Ni2": {"Vzz_1e21_V_per_m2": -1.93, "asymmetry": 0.81, "isotope": "61Ni", "quadrupole_coupling_size_MHz": 7.58, "highest_NQR_line_MHz": 4.18}, "Ni3": {"Vzz_1e21_V_per_m2": 1.4, "asymmetry": 0.62, "isotope": "61Ni", "quadrupole_coupling_size_MHz": 5.49, "highest_NQR_line_MHz": 2.91}, "Ni4": {"Vzz_1e21_V_per_m2": 1.69, "asymmetry": 0.88, "isotope": "61Ni", "quadrupole_coupling_size_MHz": 6.62, "highest_NQR_line_MHz": 3.71}, "Si1": {"Vzz_1e21_V_per_m2": 0.63, "asymmetry": 0.0}, "Si2": {"Vzz_1e21_V_per_m2": -2.45, "asymmetry": 0.73}, "Si3": {"Vzz_1e21_V_per_m2": -1.56, "asymmetry": 0.85}}}, "structure": {"cell": {"a": 9.21, "c": 3.764}, "sites": [["La", "1a", 0, 0, 0], ["La", "1d", "1/3", "2/3", 0.5], ["Ni", "3j", 0.1197, 0.386, 0], ["Ni", "3j", 0.3913, 0.1937, 0], ["Ni", "3k", 0.0293, 0.7493, 0.5], ["Ni", "3k", 0.5643, 0.1372, 0.5], ["Si", "1e", "2/3", "1/3", 0], ["Si", "3j", 0.0443, 0.6007, 0], ["Si", "3k", 0.2744, 0.027, 0.5]], "relaxed_in": "r²SCAN", "starting_structure": "a calculated one from the Alexandria database"}, "ground_state": {"method": "r²SCAN", "program": "our DFT code", "energy_above_hull_meV_per_atom": 77, "magnetic_order": "none"}, "notes_on_the_results": {"notes": ["At Ni1, Ni2, Ni3, Ni4, Si1, Si2 and Si3, a coarser mesh of k-points may change the gradient by up to a quarter, or by 0.04 × 10²¹ V/m² where it is small.", "Where the asymmetry is near 1, Vzz's sign and axis say little."]}, "run_times": {"this_property": ["Our DFT code, r²SCAN single point with electric field gradients, 2 runs (21 atoms): 65 s (468 k-points) and 99 s (833 k-points) on 16 vCPUs (Intel Xeon)."]}}